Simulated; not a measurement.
{"formula": "ScTi2Ir2", "space_group": "Cmcm", "property": "a calculation that gave no result", "of": {"calculation": "magnetocrystalline anisotropy", "settings": {"functional": "r2SCAN", "self-consistent": false}}, "method": {"name": "magnetocrystalline anisotropy, for the crystal as relaxed in r²SCAN", "program": "dft"}, "notes": ["The remaining notes are on the crystal's structure and ground state.", "r²SCAN can give a metal moments that are too large, or that the real one lacks, and can choose the wrong order."], "caution": "The crystal's structure or ground state is in some doubt; see the notes after the results.", "structure": {"cell": {"a": 3.223, "b": 22.485, "c": 4.418}, "sites": [["Sc", "4c", 0, 0.1461, 0.25], ["Ti", "4c", 0, 0.7581, 0.25], ["Ti", "4c", 0, 0.9518, 0.25], ["Ir", "4c", 0, 0.3557, 0.25], ["Ir", "4c", 0, 0.5445, 0.25]], "relaxed_in": "r²SCAN", "starting_structure": "a calculated one from the Alexandria database"}, "ground_state": {"method": "r²SCAN", "program": "dft", "energy_above_hull_meV_per_atom": 95, "magnetic_order": "ferromagnetic", "kind_of_order_is_decided_in_this_method": false}, "notes_on_the_results": {"notes": ["The anisotropy is not settled, since the spins' response to spin–orbit coupling could not be solved.", "The remaining notes are on the crystal's structure and ground state.", "The magnetic order is undecided, since the lowest states are too close to rank with confidence."]}, "run_times": {"this_calculation": ["r²SCAN single point with force-theorem magnetic anisotropy, stopped by an error (10 atoms, 405 k-points, spin-polarised): 55 s on 16 vCPUs (Intel Xeon)."]}}